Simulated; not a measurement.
{"formula": "Ca12Al14O33", "space_group": "I-4", "property": "dielectric response", "method": {"name": "r²SCAN perturbation theory, at 0 K", "program": "dft", "known_error": "In our tests against measurements, in r²SCAN, electronic permittivities of main-group and closed-shell compounds were typically 4% too high (65 crystals)."}, "notes": ["The indices and the reflectance, at normal incidence, hold well below the gap and above the vibrations, and the polarisability is by Clausius and Mossotti's relation. A single permittivity is a mean over directions, and the single index and the reflectance follow from the mean electronic permittivity. The principal indices are listed lowest first, and the birefringence is their spread.", "Tensors have x along a and y in the plane of a and b, and a Born tensor is that of the atom at its site's listed position, with a row for each direction of the field. An element's sites are numbered in the structure's order.", "The listed frequencies are harmonic, at Γ and transverse, with each degenerate set given once. Stability away from Γ wasn't calculated.", "The remaining notes are on the crystal's structure and ground state.", "The gap in r²SCAN is typically 20 to 30% too narrow, by our tests."], "caution": "Some of these results are doubtful; see the notes after them.", "values": {"static_permittivity": null, "electronic_permittivity": 2.68, "ionic_permittivity": null, "refractive_index": 1.64, "principal_refractive_indices": [1.635, 1.635, 1.642], "birefringence": 0.006, "reflectance_below_the_gap": 0.058, "electronic_polarisability_Å3_per_formula_unit": 73.5, "static_permittivity_tensor": null, "electronic_permittivity_tensor": [[2.67, 0, 0], [0, 2.67, 0], [0, 0, 2.7]], "born_charges_e": [{"site": "Ca1", "mean": 2.17, "tensor": [[2.12, 0.12, 0], [0.13, 2.04, 0], [0, 0, 2.36]]}, {"site": "Ca2", "mean": 2.26, "tensor": [[2.23, 0.32, 0], [0.28, 2.7, 0], [0, 0, 1.85]]}, {"site": "Ca3", "mean": 2.27, "tensor": [[1.85, 0.03, -0.01], [0.04, 2.62, -0.27], [-0.01, -0.31, 2.34]]}, {"site": "Ca4", "mean": 2.26, "tensor": [[1.84, -0.07, 0.06], [-0.07, 2.38, 0.18], [0.06, 0.13, 2.56]]}, {"site": "Al1", "mean": 2.55, "tensor": [[2.55, 0.01, 0], [-0.01, 2.55, 0], [0, 0, 2.54]]}, {"site": "Al2", "mean": 2.47, "tensor": [[2.33, -0.04, 0], [0.04, 2.33, 0], [0, 0, 2.75]]}, {"site": "Al3", "mean": 2.42, "tensor": [[2.41, 0.18, -0.17], [0.17, 2.34, -0.13], [-0.1, -0.18, 2.53]]}, {"site": "Al4", "mean": 2.45, "tensor": [[2.36, -0.18, 0.18], [-0.19, 2.67, 0.05], [0.1, 0.02, 2.32]]}, {"site": "Al5", "mean": 2.48, "tensor": [[2.7, 0.13, 0.07], [0.1, 2.49, 0.18], [0.12, 0.14, 2.24]]}, {"site": "O1", "mean": -2.15, "tensor": [[-1.74, 0, 0], [0, -1.74, 0], [0, 0, -2.99]]}, {"site": "O2", "mean": -1.82, "tensor": [[-1.74, -0.1, 0.34], [-0.11, -1.61, -0.12], [0.27, -0.15, -2.12]]}, {"site": "O3", "mean": -1.85, "tensor": [[-1.72, 0.07, -0.37], [0.09, -1.85, 0.11], [-0.35, 0.08, -1.98]]}, {"site": "O4", "mean": -1.84, "tensor": [[-1.67, -0.1, -0.1], [-0.1, -2.09, -0.33], [-0.07, -0.39, -1.76]]}, {"site": "O5", "mean": -1.85, "tensor": [[-1.8, 0.06, 0.2], [0.05, -2.04, -0.46], [0.15, -0.48, -1.71]]}, {"site": "O6", "mean": -1.88, "tensor": [[-1.92, -0.2, -0.18], [-0.2, -1.88, -0.19], [-0.18, -0.2, -1.85]]}, {"site": "O7", "mean": -1.87, "tensor": [[-1.81, 0.18, 0.3], [0.19, -1.84, 0.12], [0.29, 0.11, -1.94]]}, {"site": "O8", "mean": -1.84, "tensor": [[-2.06, 0.36, -0.12], [0.42, -1.74, 0.14], [-0.17, 0.18, -1.72]]}, {"site": "O9", "mean": -1.86, "tensor": [[-2.11, -0.18, 0.15], [-0.22, -1.89, 0.03], [0.2, 0.05, -1.57]]}], "infrared_active_frequencies_cm-1": [38, 71, 75, 123, 136, 137, 142, 153, 156, 159, 170, 170, 178, 181, 182, 186, 187, 194, 206, 211, 216, 226, 235, 238, 241, 250, 253, 263, 263, 267, 270, 274, 275, 283, 285, 294, 299, 309, 313, 319, 326, 340, 346, 350, 353, 360, 380, 384, 391, 401, 411, 413, 418, 420, 435, 441, 442, 449, 457, 508, 520, 561, 574, 576, 589, 596, 608, 610, 621, 621, 632, 653, 782, 784, 816, 821, 825, 838, 846, 855, 856, 857, 887, 888, 900, 920, 930, 933], "permittivity_that_each_adds": null, "other_optical_frequencies_cm-1": [102, 146, 156, 160, 162, 176, 185, 190, 210, 220, 239, 247, 252, 264, 272, 280, 295, 306, 316, 337, 348, 363, 390, 405, 411, 423, 442, 515, 519, 543, 579, 636, 644, 773, 816, 826, 854, 879, 888, 895, 918], "highest_polar_longitudinal_frequency_cm-1": 935}, "measured": ["Measured on Ca12Al14O33 (I-43d): refractive index 1.608 (at 589 nm)."], "structure": {"cell": {"a": 12.002, "c": 11.903}, "sites": [["Ca", "4e", 0, 0, 0.3213], ["Ca", "4f", 0, 0.5, 0.5144], ["Ca", "8g", 0.1113, 0.2468, 0.1227], ["Ca", "8g", 0.1352, 0.7543, 0.6232], ["Al", "2a", 0, 0, 0], ["Al", "2c", 0, 0.5, 0.25], ["Al", "8g", 0.0165, 0.7692, 0.8567], ["Al", "8g", 0.0181, 0.7304, 0.3925], ["Al", "8g", 0.1259, 0.2504, 0.6256], ["O", "2b", 0, 0, 0.5], ["O", "8g", 0.0353, 0.192, 0.7232], ["O", "8g", 0.0373, 0.308, 0.5249], ["O", "8g", 0.058, 0.5972, 0.3411], ["O", "8g", 0.0594, 0.8932, 0.9207], ["O", "8g", 0.0675, 0.3181, 0.9364], ["O", "8g", 0.0691, 0.1938, 0.3068], ["O", "8g", 0.1473, 0.7114, 0.816], ["O", "8g", 0.1534, 0.7797, 0.4273]], "relaxed_in": "r²SCAN", "starting_structure": "a calculated one from the Alexandria database"}, "ground_state": {"method": "r²SCAN", "program": "dft", "energy_above_hull_meV_per_atom": 17, "magnetic_order": "none"}, "notes_on_the_results": {"notes": ["The static permittivity is too unsure to count as a result. It rests on a polar vibration so soft, at 38 cm⁻¹, that a small error in the forces would change it by more than a fifth. As calculated, the static permittivity would be 18.6 in the plane of a and b and 6.81 along c, with a mean of 14.7. The polar vibrations' mean frequency, weighted by what each adds and taken over inverse squares, is only roughly 48 cm⁻¹.", "The lowest optical vibration's kinetic energy is 74% O and 20% Ca, and the highest one's 74% O and 26% Al."]}, "run_times": {"this_property": ["r²SCAN DFPT Γ-point phonons, permittivity and Born charges with their ground state (59 atoms, 3×3×3 k-mesh, further k-points of its own for the field's response): 7.8 min on 16 vCPUs (Intel Xeon)."]}}